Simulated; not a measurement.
{"title": "Diffusion of Cu through HfC, by Hf vacancies", "series": ["Cu in conducting carbides, on a metal's site", "Guests in HfC, on the Hf site"], "method": "Plane-wave PAW DFT in our DFT code, in a neutral periodic cell of the ideal crystal, of fixed size, at 0 K, with no zero-point energy or spin–orbit coupling. The learned potentials PET-MAD-S 1.6 and PET-OMat-S 1.0 proposed starting structures, and give none of the values. r²SCAN relaxed them with quicker settings: a 2×2×2 k-mesh, a smearing of 0.2 eV, coarser grids, larger cores for a host's late metals, and plane waves that fade out around 390 eV. r²SCAN's energies are single points at those structures, on a 5×5×5 mesh (interpolated from a coarser one) with that cutoff at 450 eV and a search for lower electronic and magnetic states, and are extrapolated from a smearing of 0.1 eV to none. PBEsol, RPBE and optB86b-vdW gave single points on the coarse mesh, with spin only where r²SCAN has moments and with those structures stretched to each one's own lattice, and take r²SCAN's correction for the mesh. HSE06 did likewise at r²SCAN's lattice, for r²SCAN's lowest form and highest saddle alone, though a hybrid on so coarse a mesh is unreliable in a conductor.", "search": "As the barrier was high, each potential led a search of its own. In the one that is kept, the potential found 100 forms and tried 279 paths between them. Over both, r²SCAN made 64 relaxations, screened the saddles that could matter by single points, and made 43 climbing-image elastic bands, from bent starts. No saddle's vibrations were calculated. The search allows one vacancy, within 6.0 Å of the guest, and at most one host atom on a wrong site, so it leaves out clusters of vacancies. This is diffusion through the perfect lattice, while in a real film grain boundaries are often much faster.", "definitions": "The migration barrier is the highest saddle of the lowest path found on which the guest can travel without end, over the defect's lowest form. The pair has to travel as a whole, so the vacancy must also get round the guest, or leave it and come back. A binding energy is positive where the two attract. The activation energies are the highest saddle over the lone guest on its site, with and without the cost of making the vacancy, and hold at low temperature while few guests are paired. But where a vacancy costs less than the binding energy, most guests on these sites are paired in equilibrium, so the one with equilibrium vacancies counts from the pair, and equals the migration barrier. Clusters aren't allowed for. A guest that prefers another sort of site has to pay that difference too. A removed host atom goes to a reservoir at either of two limits. Each is where the host meets that pure element (hexagonal close-packed Hf; diamond) or, if that comes first, where the other element's vacancies cost nothing. Each method has its own limits, which are named as in r²SCAN. These are outer bounds, which ignore antisites, the host's other compounds and any that the guest would form. A relaxation volume is by how much the defect would swell a free crystal, and directions are on the conventional cell's three axes.", "known_errors": "Against measurements, the main method's activation energies with equilibrium vacancies, taken at a pure element's chemical potential or midway between the two and not at these records' narrower limits, were 51% off on average (2.25 eV, and at worst 101% too high, for Mo in MoSi₂) for 10 cases in TiC, ZrC, NbC, NiAl, MoSi₂, TiSi₂, CoSi₂ and TiN, and 9 were too high. That misses our mark for the values. The other functionals erred alike. The cell's size and the search's limits explain a part. The rest, which wasn't tested, is probably that real samples are off stoichiometry, and diffuse by clusters of defects or along boundaries. So diffusion in a real film may be many decades faster. The barrier wasn't checked apart from the other terms. In tests, a final mesh 1.6 times as dense moved 9 barriers by 0.01 eV on average (0.4% of their size, and 0.03 eV at most), and 21 vacancies' formation energies by 0.03 eV on average (1.4% of their size, and 0.13 eV at most). Cells of twice the size moved 14 barriers by 0.09 eV on average (3.0% of their size, and 0.39 eV at most), and 12 vacancies' formation energies by 0.07 eV on average (2.3% of their size, and 0.29 eV at most). VASP in our DFT code's place moved 7 barriers by 0.01 eV on average (0.3% of their size, and 0.02 eV at most), and 4 vacancies' formation energies by 0.01 eV on average (0.3% of their size, and 0.02 eV at most). The search can miss a lower path or form. Of 53 routes that a test searched again, twice as hard and with other potentials, 4 ended with a saddle or a resting form over 0.1 eV lower, and 2 with one that much higher, by up to 23% of the barrier. Binding energies are less sure in proportion. The denser mesh moved 7 of them by 0.03 eV on average (9% of their size, and 0.06 eV at most), and the larger cells moved 10 by 0.04 eV (10%, and 0.14 eV at most).", "doubts": ["Some of these results are doubtful; see the notes after them."], "host": {"name": "HfC", "structure": "rock salt", "space_group": "Fm-3m (225)", "r²SCAN lattice constants, Å": [4.641, 4.641, 4.641], "r²SCAN bulk modulus, GPa": 245, "supercell": "128 sites, at least 13.13 Å from their images", "formation energy, eV per atom": {"r²SCAN": -1.14, "PBEsol": -1.0, "RPBE": -0.97, "optB86b-vdW": -1.05}, "r²SCAN mean Bader charges, e": {"Hf": 2.07, "C": -2.07}, "r²SCAN chemical potentials, in eV from the pure elements'": {"Hf-rich (where C vacancies cost nothing)": {"Hf": -0.84, "C": -1.44}, "C-rich": {"Hf": -2.28, "C": 0.0}}}, "values": {"migration barrier, eV": {"r²SCAN": 4.78, "PBEsol": 5.55, "RPBE": 4.87, "optB86b-vdW": 5.01, "HSE06": 5.9}, "vacancy's formation energy, eV": {"against pure Hf": {"r²SCAN": 9.13, "PBEsol": 9.01, "RPBE": 8.19, "optB86b-vdW": 9.04}, "Hf-rich (where C vacancies cost nothing)": {"r²SCAN": 8.29, "RPBE": 7.36, "optB86b-vdW": 8.36}, "C-rich": {"r²SCAN": 6.85, "RPBE": 6.24, "optB86b-vdW": 6.94}}, "activation energy with equilibrium vacancies, eV": {"Hf-rich (where C vacancies cost nothing)": {"r²SCAN": 10.36, "PBEsol": 10.28, "RPBE": 9.36, "optB86b-vdW": 10.47}, "C-rich": {"r²SCAN": 8.92, "PBEsol": 9.06, "RPBE": 8.24, "optB86b-vdW": 9.05}}, "the lone vacancy": "It rebuilds itself, which gains 0.72 eV in r²SCAN with the quicker settings. Empty or shared sites: Hf, C. An atom of C lies off the sites, 1.35 Å from an atom of C.", "binding energy of the lowest pair, eV": {"r²SCAN": 2.71, "optB86b-vdW": 2.9}, "activation energy at a fixed concentration of vacancies, eV": {"r²SCAN": 2.07, "RPBE": 2.0}, "the path's highest hop that moves the guest": {"in which": "the guest moves 4.09 Å", "its top over the lowest pair, eV": {"r²SCAN": 3.92, "PBEsol": 4.98, "RPBE": 4.0, "optB86b-vdW": 4.04}}, "directions": "That barrier is for travel in all three dimensions."}, "rates": {"about": "Each is log₁₀ of a rate in s⁻¹, as ν exp(−E/kT) with that functional's energy. ν is 2.9 THz, the frequency in a sine-shaped well of the limiting hop's r²SCAN height, length and mass. That leaves out the entropy and the number of equivalent hops, which can add two or more decades, and an error of 0.1 eV is 0.75 decades at 400 °C.", "one pair's passages over the highest saddle": {"100 °C": {"r²SCAN": -52.1, "PBEsol": -62.5, "RPBE": -53.3, "optB86b-vdW": -55.2}, "400 °C": {"r²SCAN": -23.3, "PBEsol": -29.1, "RPBE": -24.0, "optB86b-vdW": -25.0}, "800 °C": {"r²SCAN": -10.0, "PBEsol": -13.6, "RPBE": -10.4, "optB86b-vdW": -11.0}}}, "the lowest form, in r²SCAN": {"form": "The guest is on a site of Hf, 0.36 Å from its centre. Empty or shared sites: C (2.6 Å from the guest), C (2.6 Å from the guest), Hf (3.6 Å from the guest). An atom of C (4.3 Å from the guest) lies off the sites, 1.48 Å from an atom of C. An atom of C (4.3 Å from the guest) lies off the sites, 1.48 Å from an atom of C.", "guest's nearest atoms' distances, Å": {"C": [2.14, 2.14, 2.31, 2.31]}, "guest's Bader charge, e": 0.37, "guest's Bader volume, Å³": 14.5, "guest's moment, μB": 0.0, "relaxation volume, Å³": -6.1}, "the highest saddle, in r²SCAN": {"on a hop in which": "an atom of Hf moves 3.34 Å", "guest's nearest atoms' distances, Å": {"C": [1.94, 1.98, 2.1, 2.25, 2.27]}, "guest's Bader charge, e": 0.41, "guest's Bader volume, Å³": 11.1, "guest's moment, μB": 0.0, "relaxation volume, Å³": 3.9, "atoms around the guest (x y z from it, Å)": "C -1.04 -1.63 0.11; C -0.31 1.94 0.21; C 2.03 -0.50 0.22; C -2.09 -0.76 0.35; C -0.31 -0.50 -2.19; Hf 1.99 1.82 0.20; Hf -0.32 1.82 -2.15; C -0.47 -2.85 0.25; Hf 1.98 -0.51 -2.13; Hf -2.57 1.81 0.25; Hf -0.33 1.92 2.51; Hf -1.36 -1.60 2.46; Hf 2.09 -0.52 2.51; Hf -2.60 -0.54 -2.16; C 1.99 1.81 -2.14; Hf 2.00 -2.79 0.24"}, "path": {"about": "Energies here are r²SCAN's with the quicker settings, over form A, which is the lowest with the final ones. These hops can be repeated without end, and each round advances the guest by 1.64 Å along [1 1 0] on average.", "forms": {"A": {"energy, eV": 0.0, "form": "The guest is on a site of Hf, 0.36 Å from its centre. Empty or shared sites: C (2.6 Å from the guest), C (2.6 Å from the guest), Hf (3.6 Å from the guest). An atom of C (4.3 Å from the guest) lies off the sites, 1.48 Å from an atom of C. An atom of C (4.3 Å from the guest) lies off the sites, 1.48 Å from an atom of C."}, "B": {"energy, eV": 0.79, "form": "The guest is on a site of Hf, 0.43 Å from its centre. Empty or shared sites: C (2.6 Å from the guest), C (2.6 Å from the guest), Hf (3.7 Å from the guest). An atom of C (3.4 Å from the guest) lies off the sites, 1.32 Å from an atom of C. An atom of C (3.4 Å from the guest) lies off the sites, 1.32 Å from an atom of C."}, "C": {"energy, eV": 0.56, "form": "The guest is on a site of Hf, 0.39 Å from its centre. Empty or shared sites: C (2.6 Å from the guest), Hf (3.7 Å from the guest). An atom of C (3.2 Å from the guest) lies off the sites, 1.32 Å from an atom of C."}, "D": {"energy, eV": 1.55, "form": "The guest is on a site of Hf, 0.48 Å from its centre. Empty or shared sites: C (2.5 Å from the guest), Hf (3.7 Å from the guest). An atom of C (1.8 Å from the guest) lies off the sites, 1.26 Å from an atom of C."}, "E": {"energy, eV": 1.25, "form": "The guest is on a site of Hf, 0.65 Å from its centre. Empty or shared sites: C (2.6 Å from the guest), Hf (3.8 Å from the guest). An atom of C (1.9 Å from the guest) lies off the sites, 1.33 Å from an atom of C."}, "F": {"energy, eV": 1.34, "form": "The guest is on a site of Hf, 0.66 Å from its centre. Empty or shared sites: C (2.6 Å from the guest), Hf (3.7 Å from the guest). An atom of C (1.9 Å from the guest) lies off the sites, 1.34 Å from an atom of C."}}, "hops": [{"from": "A", "to": "B", "in which": "an atom of C moves 1.05 Å and an atom of C moves 1.05 Å", "top, eV": 1.0}, {"from": "B", "to": "C", "in which": "an atom of C moves 1.94 Å", "top, eV": 1.8}, {"from": "C", "to": "D", "in which": "an atom of C moves 1.69 Å", "top, eV": 2.04}, {"from": "D", "to": "D", "in which": "the guest moves 4.09 Å", "top, eV": 4.02}, {"from": "D", "to": "E", "in which": "an atom of C moves 0.79 Å and an atom of C moves 0.66 Å", "top, eV": 1.98}, {"from": "E", "to": "F", "in which": "an atom of Hf moves 3.34 Å", "top, eV": 4.83}, {"from": "F", "to": "E", "in which": "an atom of C moves 0.5 Å, an atom of C moves 0.49 Å and an atom of C moves 0.47 Å", "top, eV": 1.31}, {"from": "E", "to": "D", "in which": "an atom of C moves 0.79 Å and an atom of C moves 0.66 Å", "top, eV": 1.98}, {"from": "D", "to": "C", "in which": "an atom of C moves 1.69 Å", "top, eV": 2.04}, {"from": "C", "to": "B", "in which": "an atom of C moves 1.94 Å", "top, eV": 1.8}, {"from": "B", "to": "A", "in which": "an atom of C moves 1.05 Å and an atom of C moves 1.05 Å", "top, eV": 1.0}]}, "notes_on_the_results": {"doubts": ["The search stopped with hops still untried that might give a lower path."]}, "run_times": ["r²SCAN relaxation of the perfect supercell, in our DFT code (128 atoms): 133 s on 16 vCPUs (AMD EPYC).", "r²SCAN single points at the full cutoff, on the fine mesh with a search for lower electronic states, and on the coarse mesh, in our DFT code, 6 runs (127 to 128 atoms): 469 to 2,066 s each on 32 vCPUs (AMD EPYC, AMD EPYC 9755, Intel Xeon).", "single points in PBEsol, RPBE, optB86b-vdW, in our DFT code, 4 runs (127 to 128 atoms): 216 to 3,143 s each on 8 vCPUs (AMD EPYC, Intel Xeon).", "relaxations of a reference crystal or molecule in each functional, in our DFT code, 8 runs (1 to 8 atoms): 5 to 24 s each on 8 vCPUs (AMD EPYC).", "a search for forms and paths with the learned potential PET-OMat-S 1.0, which only proposes structures (127 atoms): 6,287 s on 8 vCPUs (Intel Xeon).", "a stretch of the search for the lowest path, which is many r²SCAN relaxations and elastic bands, in our DFT code, 18 runs (127 atoms): 13 to 4,770 s each on 16 vCPUs (AMD EPYC, Intel Xeon, Intel Xeon 6975P-C, Intel Xeon Platinum 8488C).", "a search for forms and paths with the learned potential PET-MAD-S 1.6, which only proposes structures (127 atoms): 5,916 s on 8 vCPUs (AMD EPYC).", "single points in HSE06, in our DFT code (127 atoms): 76 s on one H100.", "a search for single sites' forms with the learned potential PET-OMat-S 1.0, which only proposes structures, 2 runs (127 to 128 atoms): 126 to 692 s each on 4 vCPUs (AMD EPYC).", "r²SCAN relaxations of one site, in our DFT code, 2 runs (127 to 128 atoms): 232 to 1,408 s each on 8 vCPUs (AMD EPYC)."]}